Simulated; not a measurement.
{"formula": "VNiPt2", "space_group": "I4/mmm", "property": "optical response and colour of a metal", "method": {"name": "r²SCAN", "program": "dft", "known_error": "In our tests on 21 metals, its reflectance near 633 nm missed the measured one by 4 percentage points in the median, but by 19 to 28 in copper, TiN and AuAl₂, and in an earlier test by 38 in VN."}, "notes": ["The spectrum is that of independent particles, without local fields or spin–orbit coupling. The free electrons' damping isn't calculated, but taken as 0.1 eV. The transitions between bands are smeared by 0.1 eV, and their lifetimes, which would smooth peaks and dips, are left out.", "A reflectance is a flat surface's at normal incidence, and the colour is that of its mirror reflection in daylight. They and ε are means over polarisations. The film is free-standing and has that mean ε, and the sunlight is AM1.5G. The sphere is far smaller than the wavelength, and a value for a range is a mean over photon energy. The dip is the lowest clear local minimum from 390 to 750 nm, and its place is only rough.", "These are the figures of the magnetic order that is given, and can change much with that order. The plasma energy and colour can be far off if the moments are false.", "The lowest plasmon is taken as the first energy at which ε₁ rises through zero with an ε₂ under 2, or under 5 if that zero is sharp.", "The remaining notes are on the crystal's structure and ground state.", "r²SCAN can give a metal moments that are too large, or that the real one lacks, and can choose the wrong order."], "values": {"unscreened_plasma_energy_of_free_electrons_eV": 4.03, "polarisation_of_plasmon_and_onset": "across c", "lowest_plasmon_eV": null, "interband_onset_eV": null, "reflectance_percent": {"450 nm": 69, "550 nm": 66, "633 nm": 62, "650 nm": 62}, "permittivity_at_633_nm": {"ε1": 6.5, "ε2": 40}, "dip_in_reflectance": {"wavelength_nm": 690, "reflectance_percent": 61}, "interband_ε2": {"0.5 eV": 69, "0.75 eV": 63, "1 eV": 57, "1.25 eV": 51, "1.5 eV": 40, "2 eV": 41, "3 eV": 23, "5 eV": 7.1}, "colour_CIELAB": {"L*": 85, "a*": -1, "b*": -3, "C*": 3}, "sunlight_absorbed_by_an_opaque_piece_percent": 34, "daylight_through_a_10_nm_film_percent": 9, "width_of_hyperbolic_range_eV": null, "absorption_of_a_small_sphere_in_water_um2_per_um3": {"400 to 700 nm": 7.4, "700 to 1350 nm": 3.1}, "mean_interband_ε2_from_800_to_2500_nm": 55}, "structure": {"cell": {"a": 3.806, "c": 7.453}, "sites": [["V", "2a", 0, 0, 0], ["Ni", "2b", 0, 0, 0.5], ["Pt", "4d", 0, 0.5, 0.25]], "relaxed_in": "r²SCAN", "starting_structure": "a calculated one from the Open Quantum Materials Database"}, "ground_state": {"method": "r²SCAN", "program": "dft", "energy_above_hull_meV_per_atom": 0, "magnetic_order": "antiferromagnetic"}, "notes_on_the_results": {"notes": ["The free electrons' plasma energy is 4.03 eV (4.3 across c and 3.5 along c). The plasmon is given for light polarised across c, where the crystal conducts best. That polarisation's ε₁ first rises through zero at 0.81 eV, but with an ε₂ of 57 that is too damped to count as a plasmon. That polarisation has no plasmon up to 24 eV.", "For light polarised across c, the ε₂ of the transitions between bands is already over 1 at 0.3 eV, the lowest energy that is looked at, so no onset is given.", "At 633 nm, depending on the polarisation, it reflects 63% across c and 61% along c, a contrast of 3 points by the unrounded values.", "The absorption of a small sphere of it in water has no strong, clear peak between 0.5 and 5 eV, but rises to 75 μm² per μm³ by 5 eV. The sphere's plasmon needs ε₁ near −3.5 and a small ε₂.", "From 1.15 eV to 1.62 eV, ε₁ is negative for one polarisation and positive for another, and that is the widest of several such stretches. But to count as hyperbolic it has to be larger in size than ε₂ in both, and no such range is 0.05 eV wide. Within that stretch it comes nearest at 1.32 eV, where ε is 2.1 + 44i across c and −5.4 + 51i along c.", "The order of its spins splits polarisations that the structure makes alike, so its contrast between polarisations and any hyperbolic range may owe something to that order, and aren't given as values."]}, "run_times": {"this_property": ["r²SCAN single point with independent-particle optics (8 atoms, 810 k-points, 405-point k-mesh for the optics, 144 bands, k·p interpolation between the k-points, spin-polarised): 84 s on 16 vCPUs (AMD EPYC)."]}}